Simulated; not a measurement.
{"material": "amorphous Al₀.₈Sc₀.₂O₁.₅ on Si", "family": "amorphous insulators on silicon, germanium and other cubic channels", "design": {"channel": "Si", "host": "Al", "guest": "Sc", "share": 0.2, "nitrogen": 0}, "what": "one periodic stack of amorphous Al₀.₈Sc₀.₂O₁.₅ and Si(001), with two interfaces", "formula": "Al43Sc11O97Si88", "method": "A stack is periodic, with two abrupt interfaces on Si(001), and has no native oxide, interlayer, hydrogen or fixed charge. The insulator has just enough extra anions to take the electrons of the faces' cut bonds. The insulator was melted and quenched between the faces by the learned potential PET-MAD, with every mass set to 25 u, under restraints that keep the channel whole, its back bonds free of anions, the anions apart and the film unpolarised. Then r²SCAN relaxed it for up to about eight steps at one k-point, with the channel's inner planes held, and lined up the two sides by the potentials at their atoms. The insulator's edges are medians over 6 cells of the glass alone, which PET-MAD quenched and r²SCAN relaxed. They are from PBE0 with 1/ε∞ of exact exchange, in one snapshot of PET-MAD's zero-point and 300 K vibrations. The channel's edges are HSE06's at r²SCAN's lattice, with the valence edge raised as spin–orbit coupling raises r²SCAN's. The code is our DFT code, but for the channel's lattice and spin–orbit shift and the glass's ε∞, which are VASP's.", "check_against_measurements": {"summary": "This method failed its check, against internal photoemission from one group on 12 channels and photoemission from seven groups on silicon. Between channels, a change in the insulator's conduction edge over the channel's valence edge was 0.68 eV off (root mean square), where 0.5 was allowed and predicting no change gives 0.70. A change of insulator was 0.69 eV off for electrons, against 0.64, and 0.87 for holes, against 0.92. Without silica, both were about twice as far off as predicting no change. Against internal photoemission, the conduction edges of insulators other than silica lay 0.5 eV too low on silicon, on average, and 0.5 eV too high on germanium. Barriers for holes were 0.7 eV too high on average, and Al₂O₃'s and HfO₂'s on silicon 0.9 to 2.3 eV too high. Nine of the alloy channels weren't compared, SiGe among them. The channel's gap, which the barrier for electrons subtracts, is unchecked, as are the density, the permittivity and the bonds.", "properties": {}}, "caveats": ["The potential feels no long-range field, and it sets where the ions near the interface end up, and so the interface's dipole. Melting eight pairs again in r²SCAN moved their mean barriers by up to 0.7 eV, and the standard errors leave that out.", "A stack has a gap if r²SCAN gives it over 0.3 eV at its one k-point. The others are averaged in, and the mean is unsound if they are the majority.", "By our own rule, a cell is partly crystallised if its cations' strongest Bragg peak is over half a perfect crystal's. Glassy ones have 0.15 to 0.4 of it, and some lie between.", "The hybrid's gaps of these glasses can miss those of real films by about 2 eV either way. Silica's is 9.9 eV against a measured 8.9 (Afanas'ev and Stesmans, 2000)."], "why_null": "On silicon, melts by this potential put the conduction edges of Al₂O₃, AlN and ZrO₂ 0.9 to 1.7 eV below those from internal photoemission, so such melts' barriers are left null where the cations are mostly Al or mostly Zr.", "against_photoemission": "This very pair wasn't compared. In the check's Al₂O₃ on Si, the insulator's conduction edge over the channel's valence edge is 1.37 eV below the median of 4 series of measurements (whose values span 0.6 eV), and the barrier for holes is 1.87 eV above the median of 6 series of measurements (whose values span 1.0 eV). This design may miss by another amount.", "this_stack": {"electron_barrier_ev": null, "hole_barrier_ev": null, "r2scan_gap_at_one_k_point_ev": 0.28}, "mean_of_all_stacks": {"electron_barrier_ev": null, "hole_barrier_ev": null, "percent_with_a_gap": 70.0}, "partly_crystallised": false, "strongest_bragg_peak_of_the_cations": 0.167, "mean_atom_of_the_channel_faces": {"bonds_to_insulator_anions": 2.0, "bonds_to_insulator_cations": 0.0, "bonds_along_the_face": 0.0, "share_with_under_four_bonds": 0.0}, "largest_force_left_ev_angstrom": 0.045, "quench_ps": 13.8, "structure_from_learned_potential": {"lattice_angstrom": [[10.88, 0.0, 0.0], [0.0, 10.88, 0.0], [0.0, 0.0, 32.405]], "sites_fractional": [["Si", 0.9781, 0.9851, 0.4213], ["Si", 0.2977, 0.2767, 0.4295], ["Si", 0.0218, 0.5266, 0.4188], ["Si", 0.2196, 0.7423, 0.4228], ["Si", 0.5247, 0.0213, 0.4211], ["Si", 0.7287, 0.2303, 0.4206], ["Si", 0.4805, 0.5057, 0.4207], ["Si", 0.7847, 0.7665, 0.4188], ["Si", 0.1343, 0.371, 0.3842], ["Si", 0.3829, 0.1323, 0.3806], ["Si", 0.1235, 0.8839, 0.3785], ["Si", 0.3672, 0.637, 0.3788], ["Si", 0.6252, 0.3844, 0.381], ["Si", 0.8731, 0.1272, 0.3784], ["Si", 0.6302, 0.874, 0.3801], ["Si", 0.8839, 0.6281, 0.3747], ["Si", 0.0048, 0.2526, 0.3385], ["Si", 0.2543, 0.0066, 0.3379], ["Si", 0.0057, 0.7566, 0.3344], ["Si", 0.2494, 0.4998, 0.3376], ["Si", 0.504, 0.2561, 0.3368], ["Si", 0.7506, 0.9998, 0.3361], ["Si", 0.5012, 0.7532, 0.3372], ["Si", 0.7516, 0.5012, 0.3365], ["Si", 0.125, 0.125, 0.2938], ["Si", 0.375, 0.375, 0.2938], ["Si", 0.125, 0.625, 0.2938], ["Si", 0.375, 0.875, 0.2938], ["Si", 0.625, 0.125, 0.2938], ["Si", 0.875, 0.375, 0.2938], ["Si", 0.625, 0.625, 0.2938], ["Si", 0.875, 0.875, 0.2938], ["Si", 0.0, 0.0, 0.2518], ["Si", 0.25, 0.25, 0.2518], ["Si", 0.0, 0.5, 0.2518], ["Si", 0.25, 0.75, 0.2518], ["Si", 0.5, 0.0, 0.2518], ["Si", 0.75, 0.25, 0.2518], ["Si", 0.5, 0.5, 0.2518], ["Si", 0.75, 0.75, 0.2518], ["Si", 0.125, 0.375, 0.2098], ["Si", 0.375, 0.125, 0.2098], ["Si", 0.125, 0.875, 0.2098], ["Si", 0.375, 0.625, 0.2098], ["Si", 0.625, 0.375, 0.2098], ["Si", 0.875, 0.125, 0.2098], ["Si", 0.625, 0.875, 0.2098], ["Si", 0.875, 0.625, 0.2098], ["Si", 0.0, 0.25, 0.1679], ["Si", 0.25, 0.0, 0.1679], ["Si", 0.0, 0.75, 0.1679], ["Si", 0.25, 0.5, 0.1679], ["Si", 0.5, 0.25, 0.1679], ["Si", 0.75, 0.0, 0.1679], ["Si", 0.5, 0.75, 0.1679], ["Si", 0.75, 0.5, 0.1679], ["Si", 0.125, 0.125, 0.1259], ["Si", 0.375, 0.375, 0.1259], ["Si", 0.125, 0.625, 0.1259], ["Si", 0.375, 0.875, 0.1259], ["Si", 0.625, 0.125, 0.1259], ["Si", 0.875, 0.375, 0.1259], ["Si", 0.625, 0.625, 0.1259], ["Si", 0.875, 0.875, 0.1259], ["Si", 0.0012, 0.9992, 0.0854], ["Si", 0.2615, 0.2397, 0.0845], ["Si", 0.0021, 0.4988, 0.0841], ["Si", 0.2551, 0.7465, 0.083], ["Si", 0.5029, 0.9999, 0.0803], ["Si", 0.7478, 0.2521, 0.0817], ["Si", 0.5025, 0.4992, 0.0822], ["Si", 0.7517, 0.7516, 0.084], ["Si", 0.1296, 0.3624, 0.0472], ["Si", 0.3867, 0.1302, 0.0352], ["Si", 0.1317, 0.8787, 0.0444], ["Si", 0.3787, 0.6238, 0.0384], ["Si", 0.631, 0.3825, 0.0368], ["Si", 0.8777, 0.122, 0.043], ["Si", 0.6296, 0.8709, 0.0387], ["Si", 0.8884, 0.6372, 0.0428], ["Si", 0.0308, 0.2175, 0.0038], ["Si", 0.2353, 0.0118, 1.0], ["Si", 0.9959, 0.7826, 0.9987], ["Si", 0.2522, 0.4786, 0.0039], ["Si", 0.479, 0.2948, 0.9903], ["Si", 0.779, 0.981, 0.9998], ["Si", 0.5336, 0.7192, 0.9954], ["Si", 0.7565, 0.53, 0.0], ["O", 0.5557, 0.4174, 0.8671], ["O", 0.5799, 0.8044, 0.5189], ["O", 0.4195, 0.1896, 0.8758], ["O", 0.129, 0.2078, 0.765], ["O", 0.9038, 0.0703, 0.7113], ["O", 0.2322, 0.711, 0.8951], ["O", 0.7332, 0.9993, 0.8074], ["O", 0.8538, 0.4968, 0.9632], ["O", 0.7925, 0.494, 0.753], ["O", 0.8801, 0.8761, 0.4317], ["Al", 0.7842, 0.146, 0.8299], ["Al", 0.0018, 0.4403, 0.9562], ["O", 0.0175, 0.0314, 0.631], ["O", 0.0908, 0.9452, 0.8889], ["Al", 0.5086, 0.5412, 0.8392], ["Sc", 0.7612, 0.3306, 0.7369], ["O", 0.1242, 0.6291, 0.4317], ["O", 0.157, 0.8101, 0.7211], ["Al", 0.8828, 0.0579, 0.6023], ["Al", 0.3157, 0.1676, 0.5251], ["Al", 0.3056, 0.4198, 0.7865], ["O", 0.7321, 0.0442, 0.9578], ["O", 0.0013, 0.7839, 0.6458], ["O", 0.6287, 0.5853, 0.5362], ["O", 0.1901, 0.4529, 0.7486], ["O", 0.9915, 0.2854, 0.9615], ["O", 0.6983, 0.4568, 0.6208], ["O", 0.852, 0.3916, 0.5398], ["Al", 0.9653, 0.8478, 0.8735], ["O", 0.2258, 0.0714, 0.8313], ["O", 0.0304, 0.5078, 0.6636], ["Al", 0.6839, 0.8707, 0.6204], ["Al", 0.6038, 0.0697, 0.7847], ["O", 0.2825, 0.6227, 0.6773], ["Sc", 0.4943, 0.7006, 0.5652], ["Al", 0.7232, 0.0149, 0.906], ["O", 0.3601, 0.9109, 0.8802], ["O", 0.6811, 0.1586, 0.876], ["O", 0.3437, 0.2576, 0.5717], ["Sc", 0.7366, 0.0696, 0.6906], ["O", 0.9384, 0.1413, 0.8418], ["O", 0.3581, 0.3702, 0.658], ["O", 0.6274, 0.126, 0.4346], ["O", 0.5804, 0.0335, 0.7322], ["O", 0.7517, 0.6996, 0.4617], ["O", 0.5511, 0.9678, 0.6126], ["Al", 0.9582, 0.2829, 0.5585], ["Al", 0.079, 0.0869, 0.8597], ["O", 0.424, 0.4306, 0.739], ["O", 0.6895, 0.2139, 0.7879], ["Al", 0.0724, 0.3652, 0.8677], ["O", 0.9309, 0.2908, 0.7471], ["O", 0.8028, 0.644, 0.6763], ["Sc", 0.161, 0.1367, 0.6413], ["O", 0.1436, 0.064, 0.6972], ["Sc", 0.0376, 0.3995, 0.781], ["O", 0.3205, 0.0024, 0.7598], ["O", 0.4042, 0.7531, 0.6201], ["O", 0.1868, 0.374, 0.828], ["O", 0.9888, 0.686, 0.8798], ["Al", 0.3037, 0.7627, 0.7081], ["Al", 0.9402, 0.5909, 0.8377], ["O", 0.7302, 0.8892, 0.6739], ["O", 0.8299, 0.9192, 0.8841], ["O", 0.0411, 0.6015, 0.7946], ["Al", 0.2785, 0.228, 0.8454], ["O", 0.6443, 0.6206, 0.984], ["O", 0.1872, 0.066, 0.5314], ["O", 0.3554, 0.2607, 0.7956], ["O", 0.3765, 0.1768, 0.7139], ["O", 0.9279, 0.1209, 0.5547], ["O", 0.2415, 0.805, 0.4671], ["O", 0.3663, 0.8395, 0.5445], ["O", 0.3875, 0.8949, 0.6853], ["Sc", 0.0283, 0.9217, 0.6899], ["O", 0.453, 0.0752, 0.5385], ["Al", 0.102, 0.6354, 0.9192], ["Al", 0.9451, 0.6338, 0.6482], ["Al", 0.9552, 0.7995, 0.5917], ["O", 0.5402, 0.269, 0.9457], ["O", 0.6991, 0.7463, 0.7523], ["Al", 0.623, 0.6708, 0.4893], ["O", 0.0589, 0.8283, 0.5544], ["O", 0.254, 0.8005, 0.8127], ["O", 0.7936, 0.2779, 0.4624], ["Al", 0.6696, 0.5932, 0.6495], ["Sc", 0.1978, 0.8721, 0.5212], ["O", 0.0968, 0.2841, 0.6819], ["Al", 0.7879, 0.775, 0.7087], ["O", 0.2708, 0.9407, 0.9577], ["Al", 0.5572, 0.2776, 0.8923], ["O", 0.334, 0.0542, 0.6214], ["O", 0.5715, 0.5626, 0.7886], ["O", 0.5208, 0.5869, 0.4601], ["O", 0.5457, 0.2548, 0.6112], ["Sc", 0.09, 0.7664, 0.777], ["O", 0.0247, 0.0315, 0.4664], ["O", 0.9469, 0.4251, 0.8384], ["O", 0.9556, 0.4874, 0.4613], ["O", 0.0649, 0.4762, 0.9065], ["O", 0.9853, 0.8591, 0.8182], ["Sc", 0.2017, 0.4567, 0.689], ["Al", 0.2777, 0.1618, 0.7596], ["Al", 0.4184, 0.3627, 0.605], ["O", 0.8849, 0.8791, 0.9876], ["O", 0.1431, 0.2233, 0.882], ["Al", 0.4528, 0.3144, 0.7003], ["Al", 0.4696, 0.0363, 0.8709], ["Al", 0.4637, 0.1189, 0.5916], ["O", 0.8268, 0.3284, 0.6728], ["O", 0.0165, 0.2997, 0.6069], ["Al", 0.2231, 0.8771, 0.912], ["O", 0.4022, 0.7102, 0.7453], ["O", 0.6441, 0.7132, 0.6122], ["Al", 0.0419, 0.1099, 0.5114], ["Al", 0.6896, 0.2944, 0.6411], ["O", 0.1295, 0.1138, 0.9889], ["O", 0.9191, 0.8246, 0.7364], ["O", 0.4634, 0.9664, 0.4625], ["O", 0.4811, 0.762, 0.9509], ["O", 0.824, 0.9047, 0.5943], ["Al", 0.4048, 0.9093, 0.6309], ["Al", 0.4093, 0.6095, 0.6447], ["Sc", 0.7689, 0.5317, 0.5674], ["O", 0.4353, 0.5237, 0.599], ["O", 0.3588, 0.3879, 0.9829], ["O", 0.35, 0.5423, 0.8217], ["O", 0.0622, 0.7537, 0.9541], ["Al", 0.4737, 0.9257, 0.5135], ["O", 0.0283, 0.2731, 0.5086], ["O", 0.1401, 0.5296, 0.9724], ["O", 0.4803, 0.0108, 0.817], ["Al", 0.4238, 0.0178, 0.7183], ["O", 0.8989, 0.6409, 0.5951], ["Al", 0.0317, 0.178, 0.7229], ["Al", 0.3127, 0.6871, 0.8463], ["Al", 0.4887, 0.8087, 0.9012], ["O", 0.5383, 0.586, 0.682], ["Sc", 0.8184, 0.8457, 0.7949], ["Al", 0.9741, 0.3558, 0.655], ["Al", 0.4896, 0.5819, 0.7391], ["Al", 0.9037, 0.3624, 0.4864], ["O", 0.4743, 0.6911, 0.8632], ["O", 0.3891, 0.3946, 0.4357], ["O", 0.8016, 0.6659, 0.8224], ["O", 0.6108, 0.2785, 0.6918], ["O", 0.2884, 0.2234, 0.4762], ["O", 0.5789, 0.9435, 0.8963], ["Al", 0.3208, 0.9494, 0.8114], ["O", 0.7615, 0.1354, 0.6308], ["Al", 0.7228, 0.6073, 0.7799]]}, "structure_after_r2scan": {"lattice_angstrom": [[10.88, 0.0, 0.0], [0.0, 10.88, 0.0], [0.0, 0.0, 32.405]], "sites_fractional": [["Si", 0.969, 0.9785, 0.4202], ["Si", 0.2876, 0.2701, 0.428], ["Si", 0.0178, 0.5228, 0.4187], ["Si", 0.2139, 0.7391, 0.4219], ["Si", 0.5191, 0.0169, 0.4202], ["Si", 0.7212, 0.2257, 0.4192], ["Si", 0.4719, 0.4967, 0.4196], ["Si", 0.774, 0.7618, 0.4187], ["Si", 0.1291, 0.3677, 0.3842], ["Si", 0.3769, 0.1277, 0.3804], ["Si", 0.1184, 0.8811, 0.3785], ["Si", 0.3627, 0.6335, 0.379], ["Si", 0.6198, 0.3809, 0.3807], ["Si", 0.8681, 0.1244, 0.3783], ["Si", 0.6245, 0.8706, 0.3797], ["Si", 0.8775, 0.6238, 0.3758], ["Si", 0.0014, 0.2497, 0.3382], ["Si", 0.2504, 0.0028, 0.3373], ["Si", 0.0008, 0.7522, 0.3348], ["Si", 0.246, 0.4971, 0.3374], ["Si", 0.5001, 0.2523, 0.3366], ["Si", 0.7475, 0.9963, 0.3358], ["Si", 0.4974, 0.7494, 0.3368], ["Si", 0.7482, 0.4979, 0.3363], ["Si", 0.125, 0.125, 0.2938], ["Si", 0.375, 0.375, 0.2938], ["Si", 0.125, 0.625, 0.2938], ["Si", 0.375, 0.875, 0.2938], ["Si", 0.625, 0.125, 0.2938], ["Si", 0.875, 0.375, 0.2938], ["Si", 0.625, 0.625, 0.2938], ["Si", 0.875, 0.875, 0.2938], ["Si", 0.0, 0.0, 0.2518], ["Si", 0.25, 0.25, 0.2518], ["Si", 0.0, 0.5, 0.2518], ["Si", 0.25, 0.75, 0.2518], ["Si", 0.5, 0.0, 0.2518], ["Si", 0.75, 0.25, 0.2518], ["Si", 0.5, 0.5, 0.2518], ["Si", 0.75, 0.75, 0.2518], ["Si", 0.125, 0.375, 0.2098], ["Si", 0.375, 0.125, 0.2098], ["Si", 0.125, 0.875, 0.2098], ["Si", 0.375, 0.625, 0.2098], ["Si", 0.625, 0.375, 0.2098], ["Si", 0.875, 0.125, 0.2098], ["Si", 0.625, 0.875, 0.2098], ["Si", 0.875, 0.625, 0.2098], ["Si", 0.0, 0.25, 0.1679], ["Si", 0.25, 0.0, 0.1679], ["Si", 0.0, 0.75, 0.1679], ["Si", 0.25, 0.5, 0.1679], ["Si", 0.5, 0.25, 0.1679], ["Si", 0.75, 0.0, 0.1679], ["Si", 0.5, 0.75, 0.1679], ["Si", 0.75, 0.5, 0.1679], ["Si", 0.125, 0.125, 0.1259], ["Si", 0.375, 0.375, 0.1259], ["Si", 0.125, 0.625, 0.1259], ["Si", 0.375, 0.875, 0.1259], ["Si", 0.625, 0.125, 0.1259], ["Si", 0.875, 0.375, 0.1259], ["Si", 0.625, 0.625, 0.1259], ["Si", 0.875, 0.875, 0.1259], ["Si", 0.9999, 0.9994, 0.0853], ["Si", 0.2587, 0.2408, 0.084], ["Si", 0.0004, 0.5001, 0.0839], ["Si", 0.2541, 0.7469, 0.0832], ["Si", 0.5024, 0.9999, 0.0799], ["Si", 0.7463, 0.2517, 0.0815], ["Si", 0.5011, 0.4987, 0.082], ["Si", 0.7507, 0.7525, 0.0834], ["Si", 0.1228, 0.3612, 0.0463], ["Si", 0.3838, 0.13, 0.0346], ["Si", 0.132, 0.88, 0.0443], ["Si", 0.3731, 0.6214, 0.0384], ["Si", 0.6273, 0.3812, 0.0359], ["Si", 0.8723, 0.118, 0.0423], ["Si", 0.6249, 0.8677, 0.0371], ["Si", 0.8872, 0.6376, 0.0417], ["Si", 0.0246, 0.2125, 0.0034], ["Si", 0.2331, 0.0128, 0.9991], ["Si", 0.9966, 0.7861, 0.9988], ["Si", 0.2466, 0.4766, 0.0035], ["Si", 0.4715, 0.2933, 0.9909], ["Si", 0.7759, 0.9749, 0.9985], ["Si", 0.5253, 0.7132, 0.9947], ["Si", 0.751, 0.5309, 0.0002], ["O", 0.5315, 0.4009, 0.8652], ["O", 0.5526, 0.7923, 0.52], ["O", 0.3931, 0.1782, 0.8774], ["O", 0.1013, 0.1807, 0.7655], ["O", 0.8759, 0.0532, 0.7111], ["O", 0.2139, 0.6955, 0.8949], ["O", 0.7069, 0.9856, 0.8059], ["O", 0.8472, 0.4958, 0.9629], ["O", 0.7922, 0.4728, 0.7615], ["O", 0.8718, 0.8693, 0.431], ["Al", 0.7584, 0.1299, 0.8298], ["Al", 0.9918, 0.4311, 0.9578], ["O", 0.9883, 0.0139, 0.6308], ["O", 0.0647, 0.9337, 0.8902], ["Al", 0.4812, 0.5232, 0.8375], ["Sc", 0.7342, 0.3166, 0.7389], ["O", 0.1195, 0.6256, 0.4321], ["O", 0.1258, 0.7895, 0.7219], ["Al", 0.8543, 0.0438, 0.6022], ["Al", 0.292, 0.1554, 0.5239], ["Al", 0.2625, 0.4039, 0.7874], ["O", 0.7239, 0.034, 0.9562], ["O", 0.9728, 0.7667, 0.6468], ["O", 0.6061, 0.5777, 0.5368], ["O", 0.1448, 0.4414, 0.75], ["O", 0.9782, 0.2764, 0.9609], ["O", 0.6698, 0.4394, 0.6218], ["O", 0.8309, 0.3852, 0.5387], ["Al", 0.9395, 0.8366, 0.8758], ["O", 0.1998, 0.0598, 0.8317], ["O", 0.0014, 0.49, 0.6646], ["Al", 0.6563, 0.8528, 0.6218], ["Al", 0.5755, 0.0566, 0.7851], ["O", 0.2539, 0.6046, 0.6778], ["Sc", 0.465, 0.6879, 0.5641], ["Al", 0.6966, 0.9986, 0.9059], ["O", 0.3325, 0.8956, 0.8776], ["O", 0.6534, 0.1417, 0.875], ["O", 0.3177, 0.2405, 0.572], ["Sc", 0.7087, 0.0499, 0.6915], ["O", 0.9121, 0.1259, 0.8427], ["O", 0.3241, 0.345, 0.6587], ["O", 0.6206, 0.1219, 0.4343], ["O", 0.5513, 0.0161, 0.7328], ["O", 0.7355, 0.7011, 0.4625], ["O", 0.5239, 0.95, 0.6147], ["Al", 0.9281, 0.27, 0.5584], ["Al", 0.054, 0.0747, 0.861], ["O", 0.3782, 0.4144, 0.7377], ["O", 0.6642, 0.1993, 0.7876], ["Al", 0.0436, 0.3519, 0.8692], ["O", 0.9009, 0.2697, 0.7484], ["O", 0.7744, 0.6248, 0.6784], ["Sc", 0.1326, 0.116, 0.6427], ["O", 0.1153, 0.0417, 0.697], ["Sc", 0.9847, 0.4014, 0.782], ["O", 0.2945, 0.9782, 0.7634], ["O", 0.3746, 0.7371, 0.6197], ["O", 0.1515, 0.3624, 0.8283], ["O", 0.9635, 0.6768, 0.8848], ["Al", 0.273, 0.7437, 0.7095], ["Al", 0.9095, 0.5783, 0.8445], ["O", 0.7039, 0.8696, 0.6756], ["O", 0.7963, 0.8997, 0.8806], ["O", 0.0061, 0.5926, 0.7999], ["Al", 0.2518, 0.2163, 0.8476], ["O", 0.6404, 0.6207, 0.9822], ["O", 0.1636, 0.0548, 0.532], ["O", 0.3236, 0.2494, 0.7974], ["O", 0.346, 0.1555, 0.7176], ["O", 0.8999, 0.1075, 0.5543], ["O", 0.2338, 0.8031, 0.4669], ["O", 0.3383, 0.8261, 0.544], ["O", 0.3553, 0.8763, 0.6865], ["Sc", 0.9982, 0.9028, 0.6909], ["O", 0.4255, 0.059, 0.5386], ["Al", 0.089, 0.623, 0.9215], ["Al", 0.9162, 0.6168, 0.6491], ["Al", 0.9279, 0.7846, 0.5925], ["O", 0.5273, 0.2602, 0.9456], ["O", 0.6765, 0.7225, 0.7554], ["Al", 0.6065, 0.6646, 0.4892], ["O", 0.0322, 0.8141, 0.5552], ["O", 0.2245, 0.7825, 0.813], ["O", 0.7861, 0.2735, 0.4612], ["Al", 0.6413, 0.5759, 0.6506], ["Sc", 0.1693, 0.8606, 0.5201], ["O", 0.0643, 0.2639, 0.6826], ["Al", 0.7606, 0.7565, 0.7114], ["O", 0.2639, 0.9428, 0.9555], ["Al", 0.5339, 0.2647, 0.8924], ["O", 0.3053, 0.0363, 0.6222], ["O", 0.5484, 0.5326, 0.7859], ["O", 0.5106, 0.576, 0.4598], ["O", 0.5161, 0.236, 0.6132], ["Sc", 0.0602, 0.7525, 0.7789], ["O", 0.0125, 0.02, 0.4667], ["O", 0.9134, 0.4124, 0.8423], ["O", 0.9535, 0.4815, 0.4618], ["O", 0.047, 0.467, 0.9064], ["O", 0.9574, 0.8441, 0.8202], ["Sc", 0.1729, 0.4377, 0.691], ["Al", 0.2497, 0.1374, 0.7648], ["Al", 0.3885, 0.3442, 0.6065], ["O", 0.8857, 0.8782, 0.9837], ["O", 0.1172, 0.211, 0.8829], ["Al", 0.4174, 0.293, 0.7018], ["Al", 0.4428, 0.0245, 0.8729], ["Al", 0.4318, 0.1031, 0.5917], ["O", 0.7945, 0.3145, 0.6755], ["O", 0.9768, 0.2847, 0.608], ["Al", 0.1886, 0.8579, 0.9181], ["O", 0.3723, 0.6898, 0.7461], ["O", 0.6151, 0.6961, 0.6141], ["Al", 0.0193, 0.1, 0.5115], ["Al", 0.6582, 0.2785, 0.6432], ["O", 0.1262, 0.1132, 0.9874], ["O", 0.89, 0.8098, 0.7389], ["O", 0.4579, 0.9592, 0.4615], ["O", 0.4634, 0.7452, 0.95], ["O", 0.7952, 0.8894, 0.5954], ["Al", 0.377, 0.8925, 0.6321], ["Al", 0.3804, 0.5945, 0.6449], ["Sc", 0.7408, 0.5163, 0.5681], ["O", 0.4055, 0.5047, 0.6006], ["O", 0.3522, 0.3878, 0.9812], ["O", 0.3226, 0.5262, 0.8205], ["O", 0.0725, 0.7606, 0.9531], ["Al", 0.4458, 0.912, 0.5116], ["O", 0.009, 0.263, 0.5108], ["O", 0.1326, 0.5264, 0.9704], ["O", 0.4552, 0.0024, 0.8187], ["Al", 0.3926, 0.9964, 0.7208], ["O", 0.8694, 0.6258, 0.5962], ["Al", 0.0044, 0.1591, 0.7242], ["Al", 0.2874, 0.6707, 0.846], ["Al", 0.4607, 0.7934, 0.9005], ["O", 0.509, 0.5669, 0.6829], ["Sc", 0.7876, 0.8269, 0.8001], ["Al", 0.9423, 0.3387, 0.6567], ["Al", 0.4557, 0.5602, 0.7391], ["Al", 0.8934, 0.3587, 0.4858], ["O", 0.4505, 0.6757, 0.8611], ["O", 0.3811, 0.3859, 0.4357], ["O", 0.7689, 0.6469, 0.8273], ["O", 0.5776, 0.2671, 0.6939], ["O", 0.271, 0.2141, 0.4749], ["O", 0.5505, 0.93, 0.8977], ["Al", 0.2951, 0.9302, 0.8166], ["O", 0.7341, 0.1204, 0.6323], ["Al", 0.701, 0.5847, 0.783]]}, "definitions": "The barrier for holes is the channel's valence edge less the insulator's, and that for electrons is the insulator's conduction edge less the channel's. By our own rule, the glass's valence edge passes over one filled level for every 20 anions, which in oxides usually puts it 0.2 to 0.7 eV under the highest, and with nitrogen can put it further. Its conduction edge passes over up to as many empty levels that are spread over fewer than ten atoms.", "run_times": ["r²SCAN and HSE06 on the channel's crystal in our DFT code (8 atoms): 26 s on 16 vCPUs (Intel Xeon).", "melt, quench and vibrations of the glass with PET-MAD, 6 runs (125 atoms): 2,991 to 3,122 s each on 4 vCPUs (AMD EPYC).", "r²SCAN relaxation of the glass in our DFT code, 6 runs (125 atoms): 108 to 453 s each on 16 vCPUs (AMD EPYC, Intel Xeon).", "levels of the glass in our DFT code, once with HSE06 and twice with dielectric-dependent PBE0, 6 runs (125 atoms): 178 to 411 s each on 16 vCPUs (AMD EPYC, Intel Xeon).", "melt and quench of the insulator on the channel with PET-MAD, 10 runs (239 atoms): 717 to 1,702 s each on 16 vCPUs (AMD EPYC, Intel Xeon).", "r²SCAN relaxation of the stack in our DFT code, 10 runs (239 atoms): 84 to 272 s each on 16 vCPUs (AMD EPYC, Intel Xeon)."]}